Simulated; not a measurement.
{"formula": "FeOF", "space_group": "Pmn2_1", "property": "phonon spectrum", "method": {"name": "harmonic phonons by finite displacements in r²SCAN+U", "program": "The DFT code for the forces and phonopy 4.13 for the interpolation, with our own scripts for the force constants and sums", "known_error": "In our tests of r²SCAN on magnetic insulators, mostly with a U, the highest optical frequency at Γ, without any longitudinal shift, was typically 1% from the measured one and at worst 35% (17 crystals), and the entropy, which lacks the spins' part, up to 22% too low (4)."}, "notes": ["The force constants are from frozen waves at 9 distinct wavevectors, on a superlattice that is at least 11 Å across.", "The LO–TO splitting is from Born charges and ε∞ found by perturbation theory with PBEsol+U, on the crystal as relaxed in PBEsol+U, with a U of 3.5 eV on Fe, so the longitudinal modes and the highest frequency are less sure than the rest.", "The optical frequencies at Γ are without the shift of the longitudinal modes.", "The sums over the modes are given whether or not the crystal survives to each temperature, and leave out anharmonicity, thermal expansion and the spins' part.", "An instability between the calculated wavevectors could be missed, as could a weak one to a uniform strain.", "The Debye temperature is that of a Debye spectrum with the same mean frequency, and can lie far from the usual one, which rests on the sound waves.", "The dispersion's lines are in the reciprocal axes of the conventional cell, and run from Γ up to the wave that doubles the primitive cell. A point with * is interpolated, which is least sure for the lowest branches, and can make a real mode imaginary. At ζ = 0 the longitudinal modes have their shift for that direction.", "Wavevectors q are in the reciprocal axes of the conventional cell.", "The remaining notes are on the crystal's structure and ground state.", "A non-collinear magnetic order, of which none was calculated, may be lower.", "In our tests on oxides, the gap in r²SCAN with a U missed measured ones by 0.5 eV on average, and was about as often too wide as too narrow.", "r²SCAN+U can choose the wrong magnetic order, or give one to a crystal that really has none."], "structure": {"cell": {"a": 3.044, "b": 4.641, "c": 4.695}, "sites": [["Fe", "2a", 0, 0.2078, 0], ["O", "2a", 0, 0.9474, 0.3061], ["F", "2a", 0, 0.5494, 0.7]], "relaxed_in": "r²SCAN+U (U = 2.5 eV on Fe)", "starting_structure": "a calculated one from the Materials Project"}, "values": {"has_imaginary_modes": false, "highest_frequency_cm-1": 767, "optical_frequencies_at_gamma_cm-1": [104, 162, 216, 229, 234, 248, 308, 323, 347, 374, 414, 462, 512, 599, 734], "highest_longitudinal_frequency_at_gamma_cm-1": 760, "frequencies_at_zone_boundary_cm-1": {"q = (0, 1/2, 0)": [95, 130, 144, 144, 189, 213, 224, 233, 254, 303, 308, 335, 408, 462, 502, 511, 606, 767], "q = (0, 1/2, 1/2)": [98, 98, 129, 129, 206, 206, 233, 233, 259, 259, 338, 338, 424, 424, 487, 487, 713, 713], "q = (0, 0, 1/2)": [120, 120, 133, 133, 222, 222, 232, 232, 248, 248, 334, 334, 403, 403, 489, 489, 737, 737], "q = (1/2, 1/2, 1/2)": [123, 123, 198, 198, 210, 210, 237, 237, 316, 316, 358, 358, 371, 371, 538, 538, 687, 687], "q = (1/2, 1/2, 0)": [139, 139, 172, 172, 212, 212, 229, 229, 325, 325, 338, 338, 398, 398, 576, 576, 669, 669], "q = (1/2, 0, 1/2)": [148, 148, 171, 171, 191, 191, 273, 273, 288, 288, 354, 354, 404, 404, 545, 545, 683, 683], "q = (1/2, 0, 0)": [164, 164, 206, 206, 217, 217, 272, 272, 292, 292, 346, 346, 370, 370, 569, 569, 675, 675]}, "dispersion_cm-1": {"(ζ, 0, 0)": {"ζ = 0": [0, 0, 0, 104, 162, 229, 234, 247, 272, 308, 323, 347, 374, 414, 512, 599, 653, 734], "ζ = 1/8*": [53, 56, 111, 119, 197, 226, 229, 257, 280, 303, 322, 338, 368, 405, 522, 598, 655, 729], "ζ = 1/4*": [102, 106, 150, 197, 220, 231, 255, 273, 275, 315, 318, 323, 356, 383, 540, 594, 658, 716], "ζ = 3/8*": [141, 146, 179, 217, 227, 245, 253, 269, 279, 308, 345, 350, 351, 360, 554, 586, 662, 696], "ζ = 1/2": [164, 164, 206, 206, 217, 217, 272, 272, 292, 292, 346, 346, 370, 370, 569, 569, 675, 675]}, "(0, ζ, 0)": {"ζ = 0": [0, 0, 0, 104, 162, 216, 229, 247, 259, 308, 347, 374, 382, 462, 499, 512, 599, 760], "ζ = 1/8*": [28, 43, 59, 111, 161, 214, 229, 250, 261, 304, 341, 367, 390, 462, 500, 512, 600, 761], "ζ = 1/4*": [57, 83, 113, 129, 158, 212, 228, 253, 260, 297, 327, 356, 399, 462, 501, 512, 602, 763], "ζ = 3/8*": [82, 115, 141, 150, 162, 212, 227, 246, 254, 299, 313, 342, 406, 462, 502, 511, 604, 766], "ζ = 1/2": [95, 130, 144, 144, 189, 213, 224, 233, 254, 303, 308, 335, 408, 462, 502, 511, 606, 767]}, "(0, 0, ζ)": {"ζ = 0": [0, 0, 0, 104, 162, 216, 234, 247, 285, 323, 326, 347, 381, 414, 462, 512, 719, 734], "ζ = 1/8*": [24, 37, 62, 113, 161, 216, 234, 246, 282, 315, 328, 347, 382, 414, 466, 510, 721, 735], "ζ = 1/4*": [55, 75, 108, 143, 155, 219, 233, 244, 271, 296, 330, 343, 386, 412, 473, 504, 725, 738], "ζ = 3/8*": [89, 111, 131, 142, 187, 225, 230, 239, 256, 270, 332, 338, 394, 409, 481, 497, 731, 739], "ζ = 1/2": [120, 120, 133, 133, 222, 222, 232, 232, 248, 248, 334, 334, 403, 403, 489, 489, 737, 737]}}, "density_of_states": {"bin_width_cm-1": 40, "percent_of_modes": [0, 1, 4, 10, 9, 14, 10, 8, 11, 8, 2, 0, 3, 6, 2, 1, 2, 5, 3, 0]}, "mean_frequency_cm-1": 332, "mean_frequency_by_element_cm-1": {"Fe": 257, "O": 466, "F": 273}, "debye_temperature_of_the_mean_frequency_K": 637, "widest_gap_cm-1": 0, "zero_point_energy_meV_per_atom": 61.8, "vibrational_free_energy_meV_per_atom": {"50 K": 62, "100 K": 61, "200 K": 52, "298 K": 36, "600 K": -52, "1000 K": -224}, "vibrational_entropy_J_per_K_mol_atoms": {"50 K": 0.7, "100 K": 4.1, "200 K": 12.5, "298 K": 19.7, "600 K": 35.0, "1000 K": 47.2}, "isochoric_heat_capacity_J_per_K_mol_atoms": {"50 K": 2.2, "100 K": 8.1, "200 K": 16.1, "298 K": 19.8, "600 K": 23.4, "1000 K": 24.4}, "isochoric_specific_heat_at_298_K_J_per_g_K": 0.654, "mean_on_site_force_constant_N_per_m": {"Fe": 276, "O": 241, "F": 94}, "rms_displacement_along_one_axis_at_298_K_Å": {"Fe": 0.069, "O": 0.08, "F": 0.094}, "rms_displacement_along_one_axis_at_0_K_Å": {"Fe": 0.039, "O": 0.055, "F": 0.061}, "rms_displacement_by_axis_at_298_K_Å": {"Fe": {"a": 0.064, "b": 0.072, "c": 0.07}, "O": {"a": 0.071, "b": 0.09, "c": 0.078}, "F": {"a": 0.091, "b": 0.089, "c": 0.101}}}, "ground_state": {"method": "r²SCAN+U", "program": "dft", "energy_above_hull_meV_per_atom": 7, "magnetic_order": "antiferromagnetic"}, "notes_on_the_results": {"notes": ["The zone's boundary is listed only where a wave doubles the cell. The softest mode there has 81% of its kinetic energy on Fe and 18% on O, and moves the atoms mostly along a. Fe moves furthest.", "The spectrum has no gap wider than 6 cm⁻¹.", "The forces are those of its calculated antiferromagnetic order at 0 K."]}, "run_times": {"this_property": ["r²SCAN+U single point, 15 runs (6 atoms, 256 k-points, spin-polarised): 18 to 22 s each on 4 vCPUs (AMD EPYC), summing to 4.9 min.", "r²SCAN+U single point, 57 runs (spin-polarised): from 10 s (12 atoms, 128 k-points) to 30 s (24 atoms, 64 k-points) on 16 vCPUs (AMD EPYC), summing to 16 min.", "PBEsol+U single point, 2 runs (6 atoms, spin-polarised): 9 s (128 k-points) and 15 s (540 k-points) on 4 vCPUs (AMD EPYC).", "PBEsol+U relaxation (6 atoms, 128 k-points, spin-polarised, 5 steps): 12 s on 4 vCPUs (AMD EPYC).", "PBEsol+U single point with band energies, 3 runs (6 atoms, 540 k-points, spin-polarised): from 18 s (bands at 86 k-points) to 23 s (bands at 255 k-points) on 4 vCPUs (AMD EPYC), summing to 61 s.", "PBEsol+U DFPT permittivity and Born charges with their ground state (6 atoms, 192 k-points, further k-points of its own for the field's response, spin-polarised): 15 s on 16 vCPUs (AMD EPYC).", "phonopy, phonon spectrum and thermal properties from given force constants (6 atoms): 2 s on 4 vCPUs (AMD EPYC).", "phonopy, phonon density of states from given force constants (6 atoms): 1 s on 4 vCPUs (AMD EPYC).", "phonopy, phonon dispersion from given force constants (6 atoms): 2 s on 4 vCPUs (AMD EPYC).", "Together these used 4.8 vCPU-hours."]}}